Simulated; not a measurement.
{"material": "amorphous Si₁₄Sb₁₂Se₄₈.₈Te₂₅.₂", "family": "chalcogenide glasses", "design": {"Ge": 0, "As": 0, "Sb": 12, "Si": 14, "Ga": 0, "chalcogens": {"Se": 66, "Te": 34}}, "nominal_atomic_percent": {"Si": 14, "Sb": 12, "Se": 48.84, "Te": 25.16}, "method": "One small cell of this glass, which a learned potential quenched from the melt. r²SCAN-D3 in the DFT code relaxed the atoms without spin, in a cell whose volume the potential had set, and HSE06 was run on the result. A gap lies between a cell's highest filled and lowest empty levels at Γ. The gap without tail states leaves about four orbitals per hundred atoms out of each band. The formation energy is from the elements' crystals, with no correction. The quench is many orders of magnitude faster than any real melt's, and the glass has no hydrogen or pores, so a deposited film may be denser or lighter. This composition may crystallise or unmix when it is really melted. In tests r²SCAN-D3 lowered the potential's resting cells by 20 to 75 meV/atom, so the potential's structures are approximate. No glass with Sb and without Ge was compared with measurements. In such selenides this potential has given Sb four Se at 2.72 Å, where measured Ge–Ga–Sb–Se glasses have three at 2.58 Å, so this network may be its artefact.", "check_against_measurements": "None of these values has been checked against measurements.", "atoms_in_the_cell": {"Sb": 10, "Se": 39, "Si": 11, "Te": 20}, "shows_crystalline_order": false, "formation_energy_ev_per_atom": -0.186, "relaxation": {"converged": true, "steps": 25, "energy_change_ev": -3.071, "largest_force_left_ev_per_angstrom": 0.031}, "structure_from_the_learned_potential": {"cubic_cell_side_angstrom": 13.856, "positions_angstrom": {"Sb": [[12.518, 7.621, 3.908], [1.51, 0.661, 3.338], [6.782, 3.539, 1.267], [4.883, 9.242, 2.778], [7.061, 9.12, 8.168], [11.94, 12.686, 1.98], [8.63, 0.135, 5.559], [2.243, 0.503, 7.174], [4.389, 12.458, 10.557], [6.209, 11.632, 0.086]], "Se": [[13.805, 6.72, 1.808], [12.1, 5.468, 12.647], [10.746, 12.696, 6.433], [4.804, 1.039, 7.372], [6.095, 3.1, 12.496], [1.757, 2.299, 5.401], [6.255, 10.085, 4.896], [4.859, 6.631, 11.448], [13.046, 13.784, 4.21], [12.276, 1.214, 8.696], [1.456, 2.079, 9.4], [10.964, 5.552, 4.034], [4.294, 2.049, 1.892], [9.242, 4.614, 0.966], [8.504, 6.059, 11.572], [10.552, 7.795, 0.993], [5.834, 6.021, 1.11], [0.126, 6.479, 5.739], [2.964, 8.029, 0.312], [7.172, 11.668, 7.744], [2.406, 8.982, 3.792], [8.488, 1.244, 7.908], [2.119, 5.764, 8.808], [0.641, 2.664, 1.802], [9.708, 2.49, 11.205], [4.562, 10.452, 12.141], [4.344, 11.602, 1.918], [7.675, 7.013, 3.612], [10.37, 11.225, 13.796], [7.306, 9.32, 0.718], [10.65, 4.715, 8.608], [6.87, 4.187, 9.222], [9.254, 8.6, 6.639], [10.182, 12.492, 10.166], [7.97, 9.639, 10.553], [2.547, 4.472, 13.381], [9.576, 2.281, 4.385], [6.805, 13.39, 11.014], [9.767, 10.334, 3.574]], "Si": [[11.484, 3.001, 9.881], [4.097, 6.124, 13.548], [6.472, 5.015, 11.346], [8.977, 4.369, 10.113], [8.247, 8.98, 4.648], [2.077, 7.265, 2.33], [9.532, 6.304, 2.444], [7.998, 11.812, 9.863], [2.711, 3.608, 1.65], [10.342, 0.007, 8.331], [9.462, 9.781, 1.369]], "Te": [[11.458, 1.326, 0.778], [3.111, 5.277, 3.539], [0.65, 12.151, 0.822], [7.296, 3.325, 4.331], [2.981, 12.156, 5.219], [3.688, 6.933, 7.171], [13.085, 8.029, 7.533], [4.034, 9.279, 8.476], [8.78, 0.908, 0.191], [0.523, 10.332, 6.638], [13.142, 9.418, 12.439], [0.745, 13.672, 12.397], [1.405, 9.805, 10.692], [0.33, 11.719, 9.011], [7.674, 13.347, 2.202], [3.408, 0.446, 12.475], [11.994, 7.404, 10.985], [3.424, 3.634, 9.314], [5.218, 0.03, 5.067], [13.452, 3.74, 11.276]]}}, "structure_relaxed_by_dft": {"cubic_cell_side_angstrom": 13.856, "positions_angstrom": {"Sb": [[12.461, 7.597, 3.843], [1.331, 1.364, 3.617], [6.729, 3.495, 0.704], [4.899, 8.989, 2.811], [7.27, 9.116, 8.472], [11.926, 12.864, 1.985], [8.938, 13.478, 5.468], [1.756, 0.606, 7.245], [4.598, 12.425, 10.499], [6.28, 11.333, 13.795]], "Se": [[13.804, 6.866, 1.713], [11.978, 5.563, 12.36], [11.039, 12.455, 6.7], [4.351, 0.556, 7.472], [6.312, 3.218, 11.973], [1.584, 2.736, 5.786], [5.989, 9.51, 5.238], [4.618, 6.579, 11.237], [12.91, 0.207, 4.159], [12.216, 1.641, 8.175], [1.707, 1.884, 9.556], [11.049, 5.449, 4.021], [3.729, 1.865, 2.24], [9.212, 4.241, 1.245], [8.476, 6.303, 11.601], [10.432, 7.669, 1.159], [5.969, 5.96, 0.786], [0.191, 6.6, 5.659], [3.058, 7.961, 0.322], [7.244, 11.665, 7.93], [2.354, 9.082, 3.707], [8.466, 1.041, 7.616], [1.979, 5.573, 8.647], [0.336, 3.184, 2.037], [9.641, 2.807, 10.717], [5.008, 10.212, 11.815], [4.504, 11.365, 1.864], [7.575, 6.751, 3.673], [10.069, 11.17, 0.097], [7.183, 9.006, 0.637], [10.744, 5.211, 8.461], [6.967, 4.842, 8.851], [9.196, 8.42, 6.797], [10.366, 12.989, 10.269], [8.651, 9.812, 10.578], [2.661, 4.285, 13.398], [9.954, 1.638, 4.156], [6.97, 13.448, 11.053], [9.366, 10.198, 3.657]], "Si": [[11.538, 3.326, 9.571], [4.089, 6.05, 13.421], [6.508, 5.287, 11.062], [9.01, 4.852, 9.89], [8.071, 8.687, 4.823], [2.05, 7.305, 2.353], [9.457, 6.101, 2.532], [8.312, 11.968, 9.934], [2.538, 3.715, 1.758], [10.464, 0.152, 8.236], [9.245, 9.622, 1.421]], "Te": [[11.557, 1.281, 0.401], [3.254, 5.41, 3.467], [0.579, 12.079, 0.817], [7.427, 1.976, 3.847], [2.31, 12.61, 4.539], [3.674, 6.827, 7.191], [13.383, 8.099, 7.59], [3.607, 9.199, 8.483], [8.853, 0.929, 13.671], [1.251, 10.286, 7.403], [12.69, 9.629, 12.646], [1.071, 0.036, 12.636], [1.445, 9.82, 11.762], [0.986, 11.965, 10.171], [7.397, 13.819, 1.911], [3.846, 0.19, 12.724], [11.725, 7.704, 10.98], [3.387, 3.745, 9.808], [4.811, 13.159, 5.261], [13.48, 3.984, 11.047]]}}, "run_times": ["a learned potential's quench at 0.5 K/ps in LAMMPS, 4 melts to a run, 4 runs (399 to 401 atoms): 5,212 to 5,299 s each on 4 vCPUs (AMD EPYC).", "a learned potential's quench of 6 small cells in LAMMPS (80 atoms): 207 s on 4 vCPUs (AMD EPYC).", "r²SCAN-D3 relaxation, 6 runs (77 to 80 atoms): 150 to 338 s each on 16 vCPUs (AMD EPYC, Intel Xeon).", "r²SCAN-D3 single point, 6 runs (77 to 80 atoms): 11 to 36 s each on 16 vCPUs (AMD EPYC, Intel Xeon).", "HSE06 single point, 6 runs (77 to 80 atoms): 40 to 112 s each on 16 vCPUs (Intel Xeon)."]}